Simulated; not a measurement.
{"step": "CH3C(CH)NC* → CH3C(C)NC* + H*", "face": "Ni(111)", "about": "Part of a network of reactions for the thermal atomic layer deposition of Ni on itself. The slab was cut from the crystal at rev-vdW-DF2's lattice (a = 3.497 Å), and is 6.1 Å thick, with its lowest 50% of atoms held. It's a magnet in rev-vdW-DF2, with up to 0.7 μB on an atom, and the learned potentials that proposed its structures take no spin. In rev-vdW-DF2's tests of this slab with Cl, CO and an adatom, a finer k-mesh than the energies' moved an energy of adsorption by up to 0.01 eV (0.8%), a wider cell (where the site was the same) by 0.007 eV (0.4%), and more held layers by 0.01 eV (0.6%), where the percentages are of those energies' mean size. r²SCAN+rVV10 makes the clean slab a stronger magnet than rev-vdW-DF2 does (0.81 μB an atom against 0.65), and can stand apart on it: counted from CH₄ and H₂, it puts a C atom 0.48 eV higher, against at most 0.13 on the pure metals without spin.", "method": "Plane-wave PAW DFT in our DFT code. rev-vdW-DF2 made the structures and vibrations, from starts that learned potentials proposed, and r²SCAN+rVV10, optB88-vdW and RPBE are single points on those structures. optB88-vdW is close kin to rev-vdW-DF2, so their agreement shows little, and RPBE has no dispersion, so it binds large fragments too weakly. A star marks what is adsorbed. Each fragment is alone in its cell on a clean face, where a film that grows is crowded and rough. Energies are electronic, with no zero-point energy unless they say so. The slab is Ni64, with its lowest 32 atoms held, in a cell of 0.85 nm² by 25 Å, with a dipole correction. Its k-mesh is 2×2 shifted for structures and 3×3 shifted for energies, which are extrapolated from a Gaussian smearing of 0.2 eV. Each energy had a search for lower electronic states. rev-vdW-DF2's also tested for a magnet, and the other methods have spin only where it found one. Wavenumbers are with the slab held still, so by the reduced mass the stretch of a bond to one of its atoms is too low, by up to about half where that atom is much the lighter. Reactants and products are each at their lowest found, and apart, from runs that aren't among those timed here. Atoms count as bonded within 1.22 times the sum of their covalent radii plus 0.1 Å, and hollows of different stacking aren't told apart.", "search": "The learned potential PET-MAD began 18 scans and 40 guesses with the bonds half made, and refined the lowest, which it also tried at 24 other places. Another learned potential climbed from 32 copies of the lowest tops. DFT tried 4 of the lowest paths, and a lower one may exist. Moves between sites and conformers are taken to be faster than the step. One calculator jumped between all these structures, which is the likely cause of any warning on its trajectory's energy.", "known_errors": ["Against 15 barriers of small molecules on Ru, Rh, Ir and NiAl, derived from measurements (three are those of functionals that match molecular beams, one of them RPBE), the mean absolute error was 0.41 eV (46% of the mean size) in rev-vdW-DF2, 0.50 (55%) in r²SCAN+rVV10, 0.35 (39%) in optB88-vdW and 0.16 (18%) in RPBE. On average rev-vdW-DF2 put the 7 from the gas 0.56 eV (77%) too low, the 5 splittings on the surface 0.29 eV (31%) too low and the 3 recombinations 0.28 eV (22%) too high. In rev-vdW-DF2, 29 differences between them of over 0.2 eV (0.87 on average) were 58% off, and 86% had the right sign. So rev-vdW-DF2 missed our pass mark (0.2 eV and 25%, with differences under 50% off and 85% right in sign). RPBE met it. Trends between faces are barely tested. No measured case had a halogen, a precursor or a large ligand, or was on Mo or a silicide.", "A random 162 steps were searched again on PET-MAD alone, about three times as hard and from another seed. In rev-vdW-DF2 its top was over 0.1 eV lower (about 14% of a typical barrier) in 24, and that much higher in 11. Only 10 of the lower ones were converged saddles that lead to the products, and those were at most 0.5 eV lower.", "As a test of the program alone, VASP made r²SCAN+rVV10 single points on the same structures for 1099 steps of smaller fragments without spin. Its barriers differed from our DFT code's by a mean 0.004 eV (0.6% of their mean size), and by at most 0.03."], "outcome": "The top is a saddle that was converged on DFT's forces, with a negative curvature along its mode. DFT relaxations from its two sides gave the structures before and after it. Those could stop at 0.05 eV/Å, so either may be a shelf and no true minimum.", "top_above_the_reactants_eV": {"rev-vdW-DF2": 0.37, "r²SCAN+rVV10": 0.53, "optB88-vdW": 0.43, "RPBE": 0.41, "range": "0.16 eV, 37% of their mean size (0.16 eV without RPBE)"}, "reaction_energy_eV": {"rev-vdW-DF2": -0.27, "r²SCAN+rVV10": -0.11, "optB88-vdW": -0.25, "RPBE": -0.22, "range": "0.16 eV, 75% of their mean size (0.16 eV without RPBE)", "signs": "agree"}, "rates": {"about": "By transition-state theory, at kT/h over the highest in free energy of the top and the two sides, with no tunnelling, diffusion or count of equivalent paths. Where two fragments meet, a constant is per site, and is to be multiplied by both coverages. The adsorbate's atoms vibrate harmonically on a rigid slab, with imaginary modes and those under 50 cm⁻¹ raised to that, which understates the entropy of what is loosely bound.", "°C": [200, 300, 400], "forward": {"rev-vdW-DF2_zero_point_change_to_the_top_eV": -0.14, "rev-vdW-DF2_prefactor_over_the_top_at_300_°C_per_s": "5.2e+12", "log10_rate_constant_per_s": {"rev-vdW-DF2": [10.2, 10.7, 11.0], "r²SCAN+rVV10": [8.5, 9.3, 9.8], "optB88-vdW": [9.6, 10.2, 10.6], "RPBE": [9.8, 10.3, 10.8], "range": [1.7, 1.4, 1.2], "range_without_RPBE": [1.7, 1.4, 1.2]}}, "backward": {"rev-vdW-DF2_zero_point_change_to_the_top_eV": -0.07, "rev-vdW-DF2_prefactor_over_the_top_at_300_°C_per_s": "1.4e+13", "log10_rate_constant_per_s": {"rev-vdW-DF2": [6.9, 8.1, 8.9], "r²SCAN+rVV10": [6.9, 8.1, 8.9], "optB88-vdW": [6.6, 7.8, 8.6], "RPBE": [7.0, 8.2, 9.0], "range": [0.4, 0.4, 0.4], "range_without_RPBE": [0.3, 0.3, 0.3]}}}, "in_rev-vdW-DF2": {"apart": {"CH3C(CH)NC*": "C to 3 Ni (×2); H to 1 Ni", "CH3C(C)NC*": "C to 3 Ni (×2)", "H*": "H to 3 Ni"}, "along_the_path": {"before": {"eV_against_the_top_on_the_structures_mesh": -0.31, "parting_C4–H5_Å": 1.12, "bonded": "C to 3 Ni (×2)"}, "top": {"eV_against_the_top_on_the_structures_mesh": 0.0, "parting_C4–H5_Å": 1.53, "bonded": "C to 3 Ni (×2); H to 2 Ni"}, "after": {"eV_against_the_top_on_the_structures_mesh": -0.14, "parting_C4–H5_Å": 2.06, "bonded": "C to 3 Ni (×2); H to 3 Ni"}}, "at_the_top": {"bonds_to_the_slab_Å": {"C1–Ni(s)": [1.89, 1.89, 1.94], "C4–Ni(s)": [1.88, 1.92, 1.92], "H5–Ni(s)": [1.76, 1.76]}, "own_bonds_Å": {"C1–N2": 1.3, "N2–C3": 1.36, "C3–C4": 1.42, "C3–C6": 1.49, "C6–H7": 1.1, "C6–H8": 1.1, "C6–H9": 1.1}, "bader_charge_e": -0.78, "bader_charges_e": {"C1": 0.22, "N2": -1.15, "C3": 0.5, "C4": -0.45, "H5": -0.05, "C6": 0.04, "H7": 0.02, "H8": 0.04, "H9": 0.04}, "work_function_eV": {"clean": 5.33, "with_it": 4.82}, "d_band_centre_of_the_bonded_atoms_when_clean_eV": -1.46, "moment_of_the_cell_μB": {"clean": 41.45, "with_it": 39.26}, "largest_move_of_a_slab_atom_Å": 0.14, "wavenumbers_cm-1": "824i 66 90 169 195 276 316 351 417 435 511 545 558 638 900 975 992 1169 1189 1304 1356 1364 1416 1437 2946 2998 3044", "structure_Å": "C1 0.00 0.00 1.30; N2 -0.01 0.56 2.47; C3 0.00 1.92 2.54; C4 0.00 2.56 1.27; H5 0.00 4.09 1.18; C6 -0.01 2.61 3.86; H7 0.06 3.69 3.74; H8 -0.94 2.37 4.40; H9 0.82 2.25 4.48; Ni(s) -1.23 -0.84 0.13; Ni(s) 1.22 -0.84 0.13; Ni(s) 0.00 1.31 -0.13; Ni(s) 1.26 3.44 0.14; Ni(s) -1.27 3.44 0.14"}}, "run_times": ["a search for a fragment's poses with the learned potential PET-MAD (73 atoms): 841 s on 16 vCPUs (Intel Xeon).", "a search for a step's saddles with the learned potential PET-MAD (73 atoms): 843 s on 16 vCPUs (Intel Xeon).", "rev-vdW-DF2 search for a saddle and its ends in our DFT code, with the learned potential PET-MAD choosing the steps, 2 runs (73 atoms): 1,176 to 1,197 s each on 16 vCPUs (AMD EPYC, Intel Xeon).", "rev-vdW-DF2 relaxation of a slab in our DFT code (64 atoms): 78 s on 16 vCPUs (AMD EPYC).", "rev-vdW-DF2 single point on a slab in our DFT code, with a search for lower electronic states, 3 runs (64 to 73 atoms): 123 to 237 s each on 16 vCPUs (AMD EPYC).", "r²SCAN+rVV10 single point on a slab in our DFT code, with a search for lower electronic states, 2 runs (64 to 73 atoms): 825 to 859 s each on 16 vCPUs (AMD EPYC, Intel Xeon).", "optB88-vdW single point on a slab in our DFT code, with a search for lower electronic states, 2 runs (64 to 73 atoms): 211 to 463 s each on 16 vCPUs (Intel Xeon).", "RPBE single point on a slab in our DFT code, with a search for lower electronic states, 2 runs (64 to 73 atoms): 187 to 572 s each on 16 vCPUs (Intel Xeon).", "searches for saddles and their ends with a learned potential, and not DFT (73 atoms): 14 s on one shared H100.", "rev-vdW-DF2 force constants of an adsorbate by finite differences in our DFT code, 2 runs (73 atoms): 831 to 1,245 s each on 16 vCPUs (AMD EPYC)."]}